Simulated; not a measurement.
{"formula": "HfV6Ge6", "space_group": "P6/mmm", "property": "plasma frequency and Fermi velocity", "method": {"name": "r²SCAN", "program": "The DFT code and BoltzTraP2 26.3.1", "known_error": "In our tests on 28 metals, its plasma frequencies missed the measured ones by 13% in the median and were mostly too high, most of all in the magnets Fe and FeSn, at 1.7 and 2.6 times the measured."}, "notes": ["BoltzTraP2 interpolated the bands from 1440 irreducible k-points. The sums over the Fermi surface are at 300 K, without spin–orbit coupling. The plasma frequency is Drude's, unscreened. All electrons are taken to have one mean free path λ, which isn't calculated. Correlations that make electrons heavier are left out."], "values": {"plasma_frequency_eV": 2.35, "rms_fermi_velocity_1e5_m_per_s": 2.72, "resistivity_times_mean_free_path_1e-16_ohm_m2": 26.6, "lowest_plasma_frequency_eV": 2.16, "highest_plasma_frequency_eV": 2.44, "resistivity_times_mean_free_path_along_best_axis_1e-16_ohm_m2": 24.6, "resistivity_times_mean_free_path_along_worst_axis_1e-16_ohm_m2": 31.5}, "structure": {"cell": {"a": 5.15, "c": 8.391}, "sites": [["Hf", "1a", 0, 0, 0], ["V", "6i", 0.5, 0, 0.2488], ["Ge", "2c", "1/3", "2/3", 0], ["Ge", "2d", "1/3", "2/3", 0.5], ["Ge", "2e", 0, 0, 0.3375]], "relaxed_in": "r²SCAN", "starting_structure": "a calculated one from the Alexandria database"}, "ground_state": {"method": "r²SCAN", "program": "dft", "energy_above_hull_meV_per_atom": 0, "magnetic_order": "none"}, "notes_on_the_results": {"notes": ["The plasma frequency is 2.44 eV in the ab plane and 2.16 along c, with a root mean square of 2.35. On their own k-mesh, these sums have 0.42 states per eV and atom at the Fermi level.", "The resistivity times λ is 24.6 × 10⁻¹⁶ Ω m² in the ab plane and 31.5 along c, with a harmonic mean of 26.6."]}, "run_times": {"this_property": ["r²SCAN single point with band energies (13 atoms, 320 k-points, bands at 48 k-points): 19 s on 4 vCPUs (AMD EPYC).", "r²SCAN single point with band energies, 8 runs (13 atoms, 320 k-points): from 6 s (bands at 105 k-points) to 45 s (bands at 1,440 k-points) on 16 vCPUs (AMD EPYC), summing to 3.2 min.", "BoltzTraP2, band interpolation and Boltzmann transport, 5 runs (13 atoms): from 3 s (7 bands, 48 irreducible k-points) to 22 s (7 bands, 1,440 irreducible k-points) on 4 vCPUs, summing to 37 s.", "Together these used 55 vCPU-minutes."]}}